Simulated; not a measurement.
{"material": "amorphous SiO₂/largely crystalline HfO₂ with an oxide layer of 75% Lu and 25% Ho", "family": "dipole layers between amorphous silica and largely crystalline hafnia", "design": {"dopant": "Ho", "codopant": "Lu", "share": 75}, "added_cations_1e14_per_cm2": {"Ho": 1.81, "Lu": 5.44}, "method": "Learned potentials made this structure. NEP89 quenched the two films, and PET-MAD relaxed them, and then, with every mass set to 25 u, melted the middle of the stack at 5000 K, held it at 3200 K for 4.5 ps, cooled it to 1400 K in 9 ps and then to 100 K, and relaxed it. r²SCAN in our DFT code at 500 eV (PAW, Γ point, dipole correction) then relaxed it for up to 12 steps, towards 0.12 eV/Å. Atoms tagged 0 stayed where the potentials put them, and those tagged 2 moved as one body. The undoped stacks' and crystalline oxides' values were calculated beforehand in our DFT code, with the same PAW files. A threshold shift is the vacuum step of a blank, which is the same stack with a layer of HfO₂, less this stack's. The learned potential is poor for open 4f shells, so it melted Y in place of Ho, and only the DFT relaxation tells the two apart. There Ho is trivalent, with its 4f electrons held in the core, so their levels are left out of the gap.", "check_against_measurements": "This method missed its check: for six elements, differences between mean shifts were 0.32 V off, where 0.25 was allowed and predicting no change gives 0.44. That supports a large change's direction, and not its size. The other quantities are unchecked. No measured shift was compared for Ho. No measured shift was compared for Lu.", "limits": "There is no silicon channel, gate metal or fixed charge, and the layer was put at the interface by hand. The potentials have no explicit long-range electrostatics. PET-MAD's energies favour large dipoles more than r²SCAN's do, so it probably exaggerates differences between layers. The slab's free faces can set its gap. The melt's height is fixed by an assumed volume for each oxide, which the added thickness mostly repeats.", "note": "This is one small glass. Its step scatters from glass to glass by 0.6 to 1.2 V, depending on the layer, so only the mean of many is a prediction. A state's shares are as our DFT code divides it among the atoms, and another division would give other shares.", "caution": "Some of these results are doubtful; see the notes after them.", "zero_of_the_shifts": "The blank only adds HfO₂ to HfO₂, which should shift nothing, yet its vacuum step lies 0.26 ± 0.05 V from that of the stack with no layer, for an unknown cause. So the zero of these shifts is unsure by about that much, and those from the blank were mostly more negative than the measured ones. This layer's mean shift is negative from the blank and positive from the stack with no layer, so the calculation doesn't show which way it moves a threshold.", "threshold_shift_of_all_cells_V": {"mean": -0.136, "standard_error": 0.077, "cells": 128, "mean_from_the_stack_with_no_layer": 0.129}, "r2SCAN": {"vacuum_step_hafnia_less_silica_eV": -1.407, "slab_gap_eV": 4.229, "highest_filled_state_shares": {"Si": 0.04, "O": 0.83, "Hf": 0.0, "Lu": 0.14, "Ho": 0.0}, "lowest_empty_state_shares": {"Si": 0.0, "O": 0.4, "Hf": 0.59, "Lu": 0.01, "Ho": 0.0}, "threshold_shift_V": 0.003, "largest_force_left_eV_per_angstrom": 0.069, "dopants": {"Ho": {"effective_coordination_number": 4.85, "oxygen_bond_angstrom": 2.244, "share_of_its_oxygens_on_Si": 0.44, "share_of_its_oxygens_on_Hf": 0.67}, "Lu": {"effective_coordination_number": 4.78, "oxygen_bond_angstrom": 2.174, "share_of_its_oxygens_on_Si": 0.31, "share_of_its_oxygens_on_Hf": 0.73}}, "Si_O_Si_bridges": 42, "oxygens_on_one_Si": 12, "O_O_bonds": 0}, "structure_from_the_learned_potentials": {"cell_angstrom": [10.5, 10.5, 29.0], "elements": "Si O Si O O Si Si O Si O O O O Si O Si O O O O Si O Si O O Si Si Si O O O O Si O O Si O O O Si O O O Si O Si O O O O O O O Si Si O O O O O O O Si Si Si O Si O O Si O O O Hf O O O Hf Hf O Hf O O O O O O O O O O Hf O O O Hf O O O Hf O O O O O Hf O O O Hf O Hf O Hf Hf O Hf O O O O O Hf Hf O Hf Hf O O O Hf O Hf Hf O O Hf O O O Hf O Hf Hf Lu Lu Ho O O O Lu O O Ho O O O O Lu O O O Lu Lu", "tags": "00001100011011111111101000011110101011010100110101001100111000000000110012211121221212212221111111212211222122122122121112221111221221122122211111111111111111111111", "positions_angstrom": [[4.75, 7.036, 8.591], [2.42, 5.132, 5.845], [0.911, 1.338, 6.11], [9.968, 1.146, 5.341], [8.582, 7.95, 15.129], [7.263, 5.622, 9.266], [4.015, 5.354, 6.222], [6.361, 6.863, 8.801], [9.177, 10.267, 5.774], [10.195, 7.612, 9.75], [5.712, 0.57, 11.792], [8.077, 5.046, 7.943], [10.179, 6.4, 12.122], [4.241, 0.581, 10.954], [6.358, 4.664, 10.246], [9.812, 6.234, 10.6], [2.264, 3.972, 10.439], [6.132, 9.034, 15.745], [4.555, 0.775, 9.385], [1.999, 8.823, 9.53], [1.475, 4.781, 9.279], [4.184, 5.686, 7.831], [3.028, 8.3, 10.717], [8.884, 2.545, 8.055], [4.571, 6.675, 5.434], [6.017, 2.934, 6.197], [1.333, 4.062, 6.438], [6.944, 1.598, 11.316], [2.334, 7.599, 11.943], [2.161, 5.952, 18.113], [3.704, 9.645, 11.334], [9.097, 10.41, 7.414], [10.004, 0.9, 11.403], [2.568, 8.235, 5.454], [3.219, 1.715, 11.424], [8.727, 3.839, 7.082], [6.48, 6.539, 15.028], [7.025, 1.367, 9.721], [7.56, 3.459, 5.993], [1.644, 4.207, 14.287], [10.188, 4.301, 6.445], [5.141, 5.258, 12.658], [1.618, 2.688, 5.604], [0.97, 7.788, 8.806], [1.778, 6.335, 8.884], [6.981, 8.086, 14.685], [4.386, 8.223, 7.53], [6.671, 8.754, 13.291], [6.209, 0.022, 7.449], [9.784, 0.684, 9.82], [0.701, 8.116, 7.272], [10.209, 9.089, 5.253], [10.44, 4.907, 9.831], [2.057, 2.836, 11.571], [6.171, 10.5, 5.819], [0.667, 1.459, 7.709], [8.246, 6.204, 10.369], [2.309, 3.55, 12.981], [4.163, 7.372, 10.034], [5.818, 1.536, 5.358], [7.659, 10.104, 5.244], [1.819, 3.884, 7.96], [4.148, 8.184, 5.908], [5.887, 1.155, 8.559], [1.2, 8.951, 5.968], [4.926, 4.071, 5.805], [9.696, 1.158, 8.3], [5.078, 9.391, 5.318], [9.552, 1.417, 15.905], [6.392, 4.562, 11.904], [1.77, 10.483, 5.979], [5.759, 2.565, 7.768], [7.011, 7.784, 20.167], [4.266, 2.44, 23.332], [0.266, 9.443, 21.744], [5.282, 6.06, 18.678], [4.115, 3.736, 19.305], [4.92, 9.797, 19.784], [6.932, 7.69, 22.229], [10.321, 6.034, 17.015], [4.269, 5.938, 23.331], [3.123, 0.69, 23.754], [4.006, 0.936, 14.806], [5.565, 7.688, 23.702], [9.131, 5.055, 19.391], [0.268, 5.942, 21.744], [5.516, 9.442, 21.745], [0.46, 2.796, 18.624], [0.313, 4.189, 23.698], [8.042, 2.44, 21.94], [8.044, 5.94, 21.938], [5.81, 2.42, 19.297], [4.228, 1.107, 19.637], [7.08, 1.449, 14.762], [1.793, 4.43, 20.14], [0.283, 6.174, 19.239], [7.735, 4.789, 12.768], [6.182, 9.43, 18.311], [8.372, 4.19, 23.752], [3.439, 5.706, 19.56], [5.514, 2.441, 21.745], [3.124, 7.691, 23.753], [5.613, 1.908, 17.298], [6.777, 4.071, 20.132], [0.263, 2.439, 21.741], [9.518, 2.439, 23.328], [3.122, 4.19, 23.756], [9.616, 7.915, 19.274], [5.564, 4.189, 23.701], [9.52, 9.439, 23.332], [1.704, 0.721, 20.168], [9.517, 5.939, 23.329], [0.316, 0.691, 23.701], [4.534, 5.714, 14.517], [1.681, 4.19, 22.228], [2.794, 9.441, 21.942], [8.131, 9.388, 19.224], [5.516, 5.939, 21.744], [4.003, 7.186, 16.015], [3.972, 8.316, 18.814], [8.389, 4.141, 15.89], [8.374, 0.692, 23.756], [4.268, 9.44, 23.33], [6.931, 0.69, 22.23], [7.866, 2.351, 18.347], [7.283, 5.909, 19.46], [5.364, 7.733, 17.396], [1.663, 7.482, 20.145], [2.791, 2.441, 21.943], [2.795, 5.939, 21.942], [2.405, 2.418, 19.342], [5.564, 0.692, 23.703], [1.681, 0.689, 22.226], [8.531, 6.093, 16.114], [9.495, 0.24, 19.678], [8.043, 9.44, 21.948], [1.683, 7.69, 22.227], [0.979, 8.978, 17.357], [8.374, 7.687, 23.755], [0.315, 7.691, 23.7], [6.93, 4.19, 22.227], [6.756, 0.577, 20.118], [7.609, 1.227, 16.713], [3.903, 2.334, 16.09], [1.818, 7.201, 16.279], [5.688, 0.03, 14.056], [8.466, 3.177, 13.892], [0.025, 4.11, 14.328], [2.027, 3.294, 15.59], [0.566, 2.143, 11.586], [10.115, 9.644, 15.94], [2.697, 1.797, 17.547], [10.379, 10.114, 12.23], [0.016, 3.267, 16.58], [0.803, 8.318, 14.778], [8.422, 9.956, 17.284], [8.473, 1.48, 11.94], [6.319, 2.898, 12.015], [0.812, 9.435, 19.441], [2.377, 5.656, 14.544], [7.415, 6.767, 17.594], [4.715, 4.089, 15.435], [0.541, 8.161, 12.743], [9.368, 2.369, 19.86]]}, "structure_after_r2SCAN": {"cell_angstrom": [10.5, 10.5, 29.0], "elements": "Si O Si O O Si Si O Si O O O O Si O Si O O O O Si O Si O O Si Si Si O O O O Si O O Si O O O Si O O O Si O Si O O O O O O O Si Si O O O O O O O Si Si Si O Si O O Si O O O Hf O O O Hf Hf O Hf O O O O O O O O O O Hf O O O Hf O O O Hf O O O O O Hf O O O Hf O Hf O Hf Hf O Hf O O O O O Hf Hf O Hf Hf O O O Hf O Hf Hf O O Hf O O O Hf O Hf Hf Lu Lu Ho O O O Lu O O Ho O O O O Lu O O O Lu Lu", "tags": "00001100011011111111101000011110101011010100110101001100111000000000110012211121221212212221111111212211222122122122121112221111221221122122211111111111111111111111", "positions_angstrom": [[4.75, 7.036, 8.591], [2.42, 5.132, 5.845], [0.911, 1.338, 6.11], [9.968, 1.146, 5.341], [8.595, 7.874, 15.08], [7.271, 5.627, 9.256], [4.015, 5.354, 6.222], [6.361, 6.863, 8.801], [9.177, 10.267, 5.774], [10.219, 7.614, 9.788], [5.719, 0.52, 11.756], [8.077, 5.046, 7.943], [10.169, 6.35, 12.122], [4.237, 0.568, 10.938], [6.389, 4.634, 10.202], [9.802, 6.214, 10.597], [2.258, 3.98, 10.435], [6.111, 8.927, 15.644], [4.551, 0.767, 9.372], [2.006, 8.836, 9.5], [1.468, 4.783, 9.272], [4.184, 5.686, 7.831], [3.018, 8.304, 10.694], [8.884, 2.545, 8.055], [4.571, 6.675, 5.434], [6.017, 2.934, 6.197], [1.333, 4.062, 6.438], [6.916, 1.587, 11.284], [2.29, 7.598, 11.895], [2.154, 5.84, 17.994], [3.697, 9.635, 11.327], [9.097, 10.41, 7.414], [9.982, 0.938, 11.395], [2.568, 8.235, 5.454], [3.197, 1.692, 11.384], [8.727, 3.839, 7.082], [6.495, 6.454, 14.935], [7.039, 1.341, 9.7], [7.56, 3.459, 5.993], [1.64, 4.176, 14.244], [10.188, 4.301, 6.445], [5.156, 5.254, 12.591], [1.618, 2.688, 5.604], [0.97, 7.788, 8.806], [1.774, 6.336, 8.879], [7.002, 8.005, 14.6], [4.386, 8.223, 7.53], [6.755, 8.695, 13.203], [6.209, 0.022, 7.449], [9.79, 0.674, 9.818], [0.701, 8.116, 7.272], [10.209, 9.089, 5.253], [10.427, 4.903, 9.808], [2.057, 2.826, 11.546], [6.171, 10.5, 5.819], [0.667, 1.459, 7.709], [8.238, 6.234, 10.36], [2.338, 3.508, 12.964], [4.157, 7.37, 10.031], [5.818, 1.536, 5.358], [7.659, 10.104, 5.244], [1.819, 3.884, 7.96], [4.148, 8.184, 5.908], [5.887, 1.155, 8.559], [1.2, 8.951, 5.968], [4.926, 4.071, 5.805], [9.696, 1.158, 8.3], [5.078, 9.391, 5.318], [9.564, 1.434, 15.832], [6.386, 4.508, 11.856], [1.77, 10.483, 5.979], [5.759, 2.565, 7.768], [6.969, 7.661, 20.068], [4.224, 2.302, 23.235], [0.224, 9.306, 21.647], [5.268, 5.912, 18.568], [4.083, 3.604, 19.191], [4.898, 9.667, 19.689], [6.89, 7.552, 22.133], [10.318, 5.883, 16.909], [4.227, 5.8, 23.234], [3.081, 0.552, 23.657], [4.014, 0.87, 14.719], [5.523, 7.55, 23.605], [9.106, 4.918, 19.269], [0.226, 5.804, 21.647], [5.474, 9.304, 21.649], [0.446, 2.669, 18.518], [0.271, 4.052, 23.602], [8.0, 2.302, 21.844], [8.002, 5.802, 21.842], [5.786, 2.301, 19.202], [4.208, 0.976, 19.526], [7.105, 1.399, 14.652], [1.757, 4.314, 20.033], [0.265, 6.026, 19.124], [7.746, 4.648, 12.707], [6.154, 9.297, 18.205], [8.33, 4.052, 23.655], [3.411, 5.579, 19.449], [5.472, 2.303, 21.648], [3.082, 7.553, 23.656], [5.607, 1.843, 17.182], [6.728, 3.953, 20.045], [0.221, 2.301, 21.644], [9.476, 2.301, 23.232], [3.08, 4.053, 23.66], [9.581, 7.77, 19.159], [5.522, 4.051, 23.604], [9.479, 9.301, 23.235], [1.67, 0.59, 20.063], [9.475, 5.801, 23.232], [0.274, 0.553, 23.604], [4.522, 5.666, 14.443], [1.639, 4.052, 22.131], [2.752, 9.303, 21.845], [8.1, 9.249, 19.08], [5.475, 5.802, 21.647], [3.988, 7.12, 15.931], [3.965, 8.161, 18.754], [8.375, 4.043, 15.832], [8.333, 0.554, 23.659], [4.226, 9.302, 23.234], [6.889, 0.552, 22.134], [7.828, 2.249, 18.309], [7.258, 5.778, 19.375], [5.362, 7.609, 17.316], [1.635, 7.333, 20.046], [2.75, 2.303, 21.846], [2.753, 5.801, 21.845], [2.389, 2.28, 19.224], [5.522, 0.554, 23.606], [1.639, 0.551, 22.13], [8.514, 6.004, 16.024], [9.465, 0.084, 19.563], [8.001, 9.302, 21.851], [1.641, 7.552, 22.131], [0.924, 8.89, 17.276], [8.332, 7.549, 23.659], [0.273, 7.553, 23.603], [6.888, 4.052, 22.131], [6.724, 0.426, 20.019], [7.627, 1.217, 16.616], [3.902, 2.271, 15.998], [1.803, 7.138, 16.177], [5.711, -0.048, 13.986], [8.529, 3.087, 13.849], [0.024, 4.069, 14.264], [2.014, 3.271, 15.556], [0.546, 2.174, 11.569], [10.125, 9.644, 15.844], [2.706, 1.673, 17.436], [10.327, 10.181, 12.278], [0.011, 3.282, 16.52], [0.806, 8.307, 14.692], [8.392, 9.924, 17.158], [8.449, 1.525, 11.907], [6.194, 2.86, 11.918], [0.777, 9.287, 19.361], [2.357, 5.63, 14.475], [7.413, 6.664, 17.515], [4.707, 4.039, 15.344], [0.477, 8.175, 12.668], [9.372, 2.208, 19.766]]}, "notes_on_the_results": {"known_limit": "Where our DFT code holds a lanthanide's 4f shell in the core, it uses pslibrary's PAW files with an added f projector. That projector was set by agreement with VASP, so a repeat in VASP isn't wholly independent. "}, "run_times": ["melt and quench of 2 cells with the learned potential PET-MAD, 64 runs (164 atoms): 2,231 to 6,120 s each on 4 vCPUs (AMD EPYC, Intel Xeon).", "r²SCAN relaxation in our DFT code, 128 runs (164 atoms): 119 to 1,340 s each on 16 vCPUs (AMD EPYC, Intel Xeon).", "HSE06 single point in our DFT code, 4 runs (164 atoms): 562 to 1,025 s each on 16 vCPUs (AMD EPYC, Intel Xeon)."]}